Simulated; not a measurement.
{"formula": "Cu2GaAlSe4", "space_group": "I-42m", "property": "point defect", "of": {"defect": "Se vacancy"}, "method": {"name": "r²SCAN supercell at one k-point, searched from several starting structures in PBEsol, corrected for its size, and set against HSE06's band edges", "program": "VASP 6.6.1, with our DFT code for the band edges and the permittivity, and pydefect 0.10.1 for the correction", "known_error": "Seven anion vacancies' levels were 0.6 eV from measured ones on average; formation energies were 0.5 eV off for Schottky and Frenkel pairs, nearly all in halides, and a like calculation of neutral oxygen vacancies was 0.8 eV off."}, "notes": ["Charges from +2 to −2 were calculated, in a supercell of 48 atoms whose images lie 10.4 Å apart. There, at one mean-value k-point, away from Γ, VASP relaxed 13 defect structures with PBEsol, and then, with r²SCAN, the best at each charge that the defect held. A relaxation stops, often at its first step in the second functional, once it is predicted to gain under 4 meV more in the first or 8 meV in the second, and that gain is counted. One that runs out of steps may have up to 50 meV left. The size correction (after Kumagai and Oba) uses a static permittivity of 9.9 to 10.7 by axis.", "The remaining notes are on the crystal's structure and ground state.", "r²SCAN puts Cu's and Ag's filled d levels too high, so such a compound's gap is typically 0.6 to 1.1 eV too narrow, and can close."], "caution": "Some of these results are doubtful; see the notes after them.", "values": {"host_band_gap_eV": 1.37, "stable_charges": null, "transition_levels": [{"charges": "+2/0", "above_valence_band_eV": 0.24, "below_conduction_band_eV": 1.13}, {"charges": "0/-2", "above_valence_band_eV": null, "below_conduction_band_eV": null}], "formation_energy_with_fermi_level_at_valence_band_top_eV": {"+2": 1.8, "+1": 2.64, "0": 2.27, "-2": 4.35}, "formation_energy_with_fermi_level_in_mid_gap_eV": 2.27, "growth_for_these_energies": {"favours_the_defect": "most", "chemical_potentials_from_elements_at_0_K_eV": {"Se": -0.91}, "in_equilibrium_with": ["the phases into which the crystal would decompose, in its place", "elemental Cu", "solid CuGaSe₂ from the Materials Project", "solid GaSe from the Materials Project"]}, "opposite_growth": {"chemical_potentials_from_elements_at_0_K_eV": {"Se": 0.0}, "in_equilibrium_with": ["the phases into which the crystal would decompose, in its place", "elemental Se"], "adds_to_formation_energy_eV": 0.91}}, "structure": {"cell": {"a": 5.542, "c": 11.294}, "sites": [["Cu", "4d", 0, 0.5, 0.25], ["Ga", "2a", 0, 0, 0], ["Al", "2b", 0, 0, 0.5], ["Se", "8i", 0.2481, 0.2481, 0.3728]], "relaxed_in": "r²SCAN", "starting_structure": "a calculated one from the Alexandria database"}, "ground_state": {"method": "r²SCAN", "program": "our DFT code", "energy_above_hull_meV_per_atom": 13, "magnetic_order": "none"}, "notes_on_the_results": {"notes": ["Aligned by the mean electrostatic potential, HSE06's valence-band top lies 0.63 eV below r²SCAN's, and its conduction-band bottom 0.12 eV above r²SCAN's, whose gap is 0.62 eV with the supercell's settings. Unless it is said below, a deep level stays put while those edges move, so its depth changes by that edge's shift.", "The level (+2/0) takes more than one electron at once (negative U), and there the charge +1 lies 0.61 eV higher.", "At a charge of +2, one Al atom nearby moves 1.2 Å away from the site, and then has 3 Se at 2.37 Å and 2 Cu at 2.78 to 2.84 Å. At a charge of 0, its 2 nearest Cu (at first 2.40 Å away) move about 0.6 Å outwards, its nearest Al (at first 2.42 Å away) moves about 0.25 Å inwards, and its nearest Ga (at first 2.44 Å away) moves about 0.55 Å inwards. At a charge of −2, one Cu atom nearby moves 1.4 Å towards the site, and then has 1 Cu at 2.35 Å, 1 Al at 2.48 Å, 1 Se at 2.48 Å and 1 Ga at 2.54 Å, while one other Cu atom moves 1.4 Å towards the site.", "These energies put the crystal 13 meV per atom above its competing phases of other formulas, which is within the functional's error, so it is taken as level with them, which narrows the chemical potentials' range or fixes them.", "The following capture's numbers are only for information, and aren't settled, since the energy of one of its two charges isn't. At a charge of −1 the defect can capture an electron from the conduction-band bottom, which frees 0.82 eV. The atoms then rearrange, by 23.4 amu^½ Å in mass-weighted distance, and give 1.62 eV to phonons, which is more than that, so it gives off no light. An atom moves by 1.5 Å or more, so that distance is too long if a like site lies nearer. By the forces that set off that motion, the phonons' mean energy is 7 meV, and so the Huang–Rhys factor is 220. The two states' parabolas cross 0.10 eV up, which is the classical barrier to capture without light. Any error in HSE06's gap passes into these energies. This capture is at the level (−1/−2), 0.55 eV above the valence-band top and 0.82 eV below the conduction-band bottom. That isn't among the levels above, since the state at a charge of −1 misses being stable by 0.49 eV where it comes nearest. In that state, with one unpaired electron and 49% of the atoms' spin on one Al and two Ga, its 2 nearest Cu (at first 2.40 Å away) move about 0.5 Å outwards, its nearest Al (at first 2.42 Å away) moves about 0.45 Å inwards, and its nearest Ga (at first 2.44 Å away) moves about 0.55 Å inwards.", "That near the valence-band top, and at so high a charge, (+2/0) may not lie in the gap at all, given the error of the correction for the cell's size. Not every starting structure settled in the search for a distortion that traps an electron at a charge of +2, so a lower state at a charge of +1 may have been missed.", "These further numbers aren't settled. At a charge of +1 the search for a trapped electron found one that is bound by 0.81 eV, but its level reached the gap's other edge, where this method can't follow it. The distortion that traps the electron costs 0.51 eV, so that its light would peak at 0.04 eV.", "A separate search, for the crystal's doping limits, found this defect lower, with a formation energy at the valence-band top of 3.07 eV at a charge of −1. So which charges are stable isn't settled, nor is any level or energy that this undercuts.", "These numbers aren't settled, and are only for information. The charges that came out stable are +2, 0 and −2. With the Fermi level at the valence-band top, the formation energy came out at 3.80 eV at a charge of −1. Counted from the valence-band top, the runs put the level (0/−2) at 1.04 eV.", "The level (+2/0) lies inside r²SCAN's own valence band, and would leave the gap if it moved with that edge to HSE06's. Only the nearest neighbours are listed, so longer bonds may be left out.", "The remaining notes are on the crystal's structure and ground state.", "Another structure of this formula, one from the Materials Project in space group I-4, lies 12 meV per atom below the crystal."]}, "run_times": {"this_property": ["Our DFT code, r²SCAN single point (8 atoms, 75 k-points): 7 s on 4 vCPUs (AMD EPYC).", "Our DFT code, HSE06 single point with band energies (8 atoms, 5×5×5 k-mesh, bands at 1 k-point): 75 s on 16 vCPUs (AMD EPYC).", "Our DFT code, r²SCAN single point with band energies (8 atoms, 147 k-points, bands at 4 k-points): 8 s on 4 vCPUs (AMD EPYC).", "Our DFT code, r²SCAN DFPT Γ-point phonons, permittivity and Born charges with their ground state (8 atoms, 245 k-points, further k-points of its own for the field's response): 2.5 min on 16 vCPUs (Intel Xeon).", "pydefect, finite-size charge corrections, 20 runs: 2 to 4 s each on 4 vCPUs (AMD EPYC), summing to 58 s.", "Its runs, timed or not, include those on the perfect crystal, and any on an element, but not those behind its hull of competing phases."]}}